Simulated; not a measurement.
{"formula": "La4Zn2In", "space_group": "R-3m", "property": "electric field gradients and quadrupole couplings", "method": {"name": "r²SCAN", "program": "dft", "known_error": "These runs use the DFT code's usual PAW data, as the ground state did."}, "notes": ["The gradients are for atoms at rest. Vzz is the tensor's principal value of largest size. A coupling is the size of eQVzz/h, for the isotope's tabulated quadrupole moment Q (Stone, IAEA, INDC(NDS)-0833, 2021). A site's number counts its element's sites in the structure's order.", "Spin–orbit coupling is left out, which can move the gradients at and beside In. In our tests it moved some heavy elements' by next to nothing, and Bi's in Bi₂Se₃ by over half.", "The gradients are those of the magnetic state, whose order, uneven filling of the orbitals or slight distortion can give a site a gradient or an asymmetry that the structure's symmetry forbids. Where it makes a site's atoms differ, the largest is given. An NQR line leaves out the hyperfine field of that order, which would split it."], "caution": "Some of these results are doubtful; see the notes after them.", "structure": {"cell": {"a": 5.307, "c": 25.651}, "sites": [["La", "6c", 0, 0, 0.1336], ["La", "6c", 0, 0, 0.3857], ["Zn", "6c", 0, 0, 0.2562], ["In", "3a", 0, 0, 0]], "relaxed_in": "r²SCAN", "starting_structure": "a calculated one from the Alexandria database"}, "values": {"sites": {"La1": {"Vzz_1e21_V_per_m2": -13.0, "asymmetry": 0.0, "isotope": "139La", "quadrupole_coupling_size_MHz": 64.7, "highest_NQR_line_MHz": 13.9}, "La2": {"Vzz_1e21_V_per_m2": 3.77, "asymmetry": 0.0, "isotope": "139La", "quadrupole_coupling_size_MHz": 18.8, "highest_NQR_line_MHz": 4.03}, "Zn": {"Vzz_1e21_V_per_m2": -0.98, "asymmetry": 0.0, "isotope": "67Zn", "quadrupole_coupling_size_MHz": 2.88, "highest_NQR_line_MHz": 0.863}, "In": {"Vzz_1e21_V_per_m2": -4.03, "asymmetry": 0.0, "Vzz_axis": "along c (towards a neighbouring La)", "isotope": "115In", "quadrupole_coupling_size_MHz": 75.2, "highest_NQR_line_MHz": 12.5}}}, "ground_state": {"method": "r²SCAN", "program": "dft", "energy_above_hull_meV_per_atom": 95, "magnetic_order": "antiferromagnetic", "kind_of_order_is_decided_in_this_method": false}, "notes_on_the_results": {"notes": ["By Löwdin's projections in the DFT code, In's p orbital along the axis of Vzz holds 0.85 electrons, and the two across it 0.81 each on average. These counts move charge from anions to cations, so they compare only between sites with like neighbours, and to about 0.03 electron. In our tests an imbalance of under 0.2 electron followed the gradient poorly.", "At La1, La2 and Zn, a coarser mesh of k-points may change the gradient by up to a quarter, or by 0.04 × 10²¹ V/m² where it is small.", "The remaining notes are on the crystal's structure and ground state.", "The magnetic order is undecided, since the lowest states are too close to rank with confidence. DFT often gives a metal weak moments that the real one lacks, so this one's may not be real."]}, "run_times": {"this_property": ["r²SCAN single point with electric field gradients (14 atoms, 432 k-points, spin-polarised): 2.3 min on 16 vCPUs (Intel Xeon).", "r²SCAN single point with electric field gradients on a coarser k-mesh as a check (14 atoms, 256 k-points, spin-polarised): 4.0 min on 4 vCPUs (Intel Xeon).", "r²SCAN single point, 2 runs (14 atoms, 256 k-points, spin-polarised): 43 to 44 s each on 16 vCPUs (AMD EPYC).", "Together these used 76 vCPU-minutes."]}}